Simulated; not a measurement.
{"formula": "SrEuZn2O2S2", "space_group": "P3m1", "property": "Bader charges", "method": {"name": "r²SCAN, with Bader's analysis of the density", "program": "our DFT code", "known_error": "In our tests on over 100 crystals, our DFT code's and VASP's mean charges of an element differed by 0.01 e in the median, and by about 0.3 e at most, in perchlorates, where our DFT code's match a calculation with all the electrons."}, "notes": ["A Bader charge is not an oxidation state: in a salt it's usually smaller, and in an alloy it also counts how the atoms share the space.", "Our own script averages the atoms' charges, and gives any maximum of the density on a bond between two like atoms of a non-metal or metalloid to those atoms.", "Electrons between the atoms, as in an electride, count as an atom's unless the density has a maximum there.", "The remaining notes are on the crystal's structure and ground state.", "r²SCAN can make the volume of a compound of divalent Eu 5% too small.", "Going by its formulas, the lowest mixture of competing phases holds more trivalent Eu than the crystal does. r²SCAN binds that ion too weakly, and so puts the crystal too low against that mixture, by up to about 50 meV per atom.", "r²SCAN can choose the wrong magnetic order in a metal."], "caution": "The crystal's structure or ground state is in some doubt; see the notes after the results.", "structure": {"cell": {"a": 3.897, "c": 11.497}, "sites": [["Sr", "1a", 0, 0, 0], ["Eu", "1b", "1/3", "2/3", 0.5033], ["Zn", "1c", "2/3", "1/3", 0.2719], ["Zn", "1c", "2/3", "1/3", 0.7677], ["O", "1c", "2/3", "1/3", 0.4371], ["O", "1c", "2/3", "1/3", 0.9321], ["S", "1a", 0, 0, 0.6944], ["S", "1b", "1/3", "2/3", 0.1998]], "relaxed_in": "r²SCAN", "starting_structure": "a calculated one from the Open Quantum Materials Database"}, "values": {"mean_charges_e": {"Sr": 1.56, "Eu": 1.57, "Zn": 1.01, "O": -1.4, "S": -1.18}, "mean_basin_volumes_Å3": {"Sr": 17.8, "Eu": 19.3, "Zn": 13.0, "O": 16.6, "S": 27.5}}, "ground_state": {"method": "r²SCAN", "program": "our DFT code", "energy_above_hull_meV_per_atom": 11, "magnetic_order": "ferromagnetic", "kind_of_order_is_decided_in_this_method": false}, "notes_on_the_results": {"notes": ["The remaining notes are on the crystal's structure and ground state.", "The magnetic order is undecided, since the lowest states are too close to rank with confidence.", "r²SCAN puts europium's filled 4f states too high, which often closes a gap, and then makes its magnetic order unreliable. In that functional the crystal's electrons nearly fill whole bands, so the real one may well be a semiconductor."]}, "run_times": {"this_property": ["Our DFT code, r²SCAN single point with Bader charges (8 atoms, 882 k-points, spin-polarised): 76 s on 16 vCPUs (Intel Xeon)."]}}